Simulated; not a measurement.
{"formula": "BaAu3Ge", "space_group": "P4/nmm", "property": "dilute substitutional solute", "of": {"solute": "Cr"}, "method": {"name": "r²SCAN supercell, relaxed in a fixed cell and corrected for its strain", "program": "dft", "known_error": "In pure non-magnetic metals, plain r²SCAN missed 22 measured heats of solution by 0.13 eV on average and up to 0.5, 32 changes of volume by 0.6 Å³ and up to 3.8, with transition metals' the worst, and 18 bindings with a vacancy by 0.07 eV and up to 0.2, and all three heats at saturation were 0.3 to 0.7 eV too high; no compound was checked."}, "notes": ["One atom of Cr took the place of one of Au or Ge or Ba in a supercell of 60 atoms that repeats every 10.8 Å, and the atoms were relaxed in the fixed cell. Each of four unlike sites was calculated.", "An element's sites are numbered in the order in which the structure lists them.", "The values leave out spin–orbit coupling."], "values": {"heat_of_solution_from_its_element_eV": null, "heat_of_solution_at_saturation_eV": null, "change_of_volume_Å3_per_solute_atom": null}, "structure": {"origin_choice": 2, "cell": {"a": 6.538, "c": 5.498}, "sites": [["Ba", "2a", 0.75, 0.25, 0], ["Au", "2c", 0.25, 0.25, 0.1764], ["Au", "4e", 0, 0, 0.5], ["Ge", "2c", 0.25, 0.25, 0.7145]], "relaxed_in": "r²SCAN", "starting_structure": "a calculated one from the Materials Cloud three-dimensional crystals database, as copied in the data set Massive Atomic Diversity"}, "ground_state": {"method": "r²SCAN", "program": "dft", "energy_above_hull_meV_per_atom": 0, "magnetic_order": "none"}, "notes_on_the_results": {"notes": ["With the Cr on Ba, a check fails. One Ge lies 7.8 Å away, about as far as the supercell reaches, yet its bond to one Au, which is 7.2 Å from the defect, goes from 2.96 to 3.21 Å. So the distortion may be that of the defect and its copies together, and a lone one's may differ. So the numbers below are only as calculated, and none counts as a value.", "Its heat of solution on Au2 is 0.40 eV, counted from antiferromagnetic bcc Cr (space group Im-3m). That is for the growth of the host that favours the solute most, with a chemical potential, counted from the element at 0 K, of −0.32 eV for Au, in equilibrium with solid BaAu₂ from the Materials Project and solid Ba₂AuGe₃ from OQMD. The heat would be 0.58 eV on Ge, 0.86 eV on Au1 and 0.99 eV on Ba, in the growth that favours each. So those differences needn't be site preferences. The Cr prefers the site of Au2 to that of Ge by 0.34 eV where the host is grown poorest in Au, the site of Au2 to that of Ge by 0.02 eV where it is poorest in Ge, and the site of Au2 to that of Ge by 0.13 eV where it is poorest in Ba. None of the compounds of Cr that were calculated would form first in that growth, so the heat at saturation is the same. The higher the heat at saturation, the less dissolves. r²SCAN puts the magnetic metal Cr too low in energy beside many of its compounds, so a heat that is counted from it may be some tenths of an eV too high, above all where the solute loses its moment.", "With the Cr on Au2, relaxing moves the nearest atoms: 2 Ge by 0.07 Å outwards; 2 Au by 0.08 Å inwards. The Cr stays on the site, and as nearest neighbours has 2 Ge at 2.67 Å and 6 Au at 2.83 to 2.98 Å. By the cell's stress and the host's bulk modulus, each atom of Cr would swell the crystal by 1.2 Å³, or 5% of a mean atom's volume. The Cr has a moment of 3.78 μB. A real solute's may fluctuate or be screened, which this calculation can't show, and its size and heat depend on it. The cell has a net moment of 4.46 μB, along the solute's.", "On Ge the Cr would change the volume by +5.7 Å³, has a moment of 3.44 μB, and has 6 Au at 2.58 to 2.67 Å. On Au1 it would change the volume by −0.8 Å³, has a moment of 3.74 μB, and has 2 Ge at 2.63 to 2.69 Å and 4 Au at 2.76 Å.", "No site between the atoms was calculated. Each cell was relaxed again after the Cr had been pushed 0.3 Å off its place, so that no symmetry could hold it. That gained no more than 0.02 eV. A lower form may still have been missed. Zero-point motion and the entropy of vibrations are left out."]}, "run_times": {"this_property": ["Choice of a supercell: 3 s on 16 vCPUs (AMD EPYC).", "r²SCAN single point, 11 runs: from 57 s (10 atoms, 720 k-points) to 9.1 min (60 atoms, 120 k-points, spin-polarised) on 16 vCPUs (AMD EPYC), summing to 43 min.", "r²SCAN relaxation in a fixed cell, 16 runs (60 atoms, 12 k-points): from 53 s (4 steps) to 3.7 min (spin-polarised, 6 steps) on 16 vCPUs (AMD EPYC), summing to 35 min.", "Together these used 21 vCPU-hours.", "Its runs, timed or not, include those on the perfect crystal, but not any shared ones behind its elements' energies and its competing phases."]}}